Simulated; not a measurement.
{"material": "amorphous Si₀.₇Al₀.₃O₀.₇₄N₀.₇₄ on monolayer MoS₂", "family": "amorphous insulators on monolayer channels", "design": {"channel": "MoS2", "host": "Si", "guest": "Al", "share": 0.3, "nitrogen": 0.5}, "what": "one cell of amorphous Si₀.₇Al₀.₃O₀.₇₄N₀.₇₄", "formula": "Al15N37O37Si35", "method": "Quenched from the melt with the learned potential PET-MAD, which also gave the vibrations, and relaxed with its cell in r²SCAN (our DFT code). The gap with vibrations is from one snapshot, so its difference from the gap at rest is noisy. A gap is at Γ. It passes over one filled level for every 20 anions, and up to as many empty ones that are spread over fewer than ten atoms. The optical permittivity is from r²SCAN in VASP.", "check_against_measurements": {"summary": "This method failed its check, against 20 barriers for holes by photoemission on MoS₂ and WS₂ of one or more layers. A change of insulator was 1.31 eV off (root mean square), where 0.5 was allowed and predicting no change gives 1.28. The values were 1.0 eV off, and the worst, one each of TiO₂ and ZnO, 2.5 eV. Three changes of channel on silica were 0.95 eV off, against 0.57. Six conduction edges by internal photoemission were from 0.4 eV too low to 1.4 eV too high. These figures are from before hydrogen was tethered to the anions in the melt. The channel's gap, which the barrier for electrons subtracts, is unchecked, as are the density, the permittivity and the bonds.", "properties": {}}, "caveats": ["By our own rule, a cell is partly crystallised if its cations' strongest Bragg peak is over half a perfect crystal's. Glassy ones have 0.15 to 0.4 of it, and some lie between.", "The hybrid's gaps of these glasses can miss those of real films by about 2 eV either way. Silica's is 9.9 eV against a measured 8.9 (Afanas'ev and Stesmans, 2000)."], "quench_ps": 13.8, "partly_crystallised": false, "density_g_cm3": 2.547, "optical_permittivity_zz": 2.897, "gap_ev": {"r2scan": 3.539, "hse06": 4.466, "dielectric_dependent_pbe0": 6.059, "dielectric_dependent_pbe0_with_vibrations": 5.581}, "cations": {"Al": {"anions_around": 4.0, "median_bond_angstrom": 1.838}, "Si": {"anions_around": 4.0, "median_bond_angstrom": 1.704}}, "largest_force_left_ev_angstrom": 0.02, "structure_from_learned_potential": {"lattice_angstrom": [[11.778, 0.0, 0.0], [0.0, 11.778, 0.0], [0.0, 0.0, 11.778]], "sites_fractional": [["O", 0.6775, 0.2671, 0.9377], ["N", 0.3334, 0.6532, 0.3099], ["Si", 0.6313, 0.1225, 0.9822], ["N", 0.9534, 0.6333, 0.0255], ["Si", 0.0798, 0.5847, 0.077], ["O", 0.3044, 0.382, 0.5572], ["O", 0.9493, 0.921, 0.8077], ["Al", 0.2766, 0.0478, 0.6028], ["Al", 0.7686, 0.9427, 0.1159], ["O", 0.9769, 0.5485, 0.7929], ["O", 0.7775, 0.2039, 0.6485], ["O", 0.0756, 0.9563, 0.4083], ["Si", 0.1466, 0.8158, 0.9916], ["Al", 0.1758, 0.6963, 0.2895], ["N", 0.8114, 0.2395, 0.2425], ["Al", 0.7653, 0.3846, 0.228], ["N", 0.6666, 0.4848, 0.3193], ["Si", 0.511, 0.9035, 0.2023], ["N", 0.2029, 0.763, 0.4382], ["Al", 0.278, 0.8708, 0.7395], ["N", 0.5717, 0.7155, 0.3157], ["O", 0.8632, 0.7244, 0.8455], ["N", 0.8951, 0.457, 0.1684], ["Si", 0.0457, 0.9006, 0.1438], ["O", 0.3501, 0.01, 0.732], ["N", 0.413, 0.0201, 0.2029], ["Al", 0.01, 0.9731, 0.6838], ["O", 0.2185, 0.1903, 0.604], ["N", 0.6883, 0.8781, 0.4732], ["N", 0.1634, 0.9286, 0.6274], ["O", 0.9041, 0.8268, 0.4293], ["Al", 0.7063, 0.6388, 0.2878], ["Si", 0.8946, 0.1368, 0.6086], ["O", 0.2097, 0.1449, 0.8275], ["N", 0.0861, 0.5764, 0.2279], ["O", 0.1968, 0.5623, 0.8332], ["Al", 0.3293, 0.9266, 0.1007], ["Si", 0.2564, 0.6617, 0.9086], ["O", 0.7206, 0.6568, 0.1351], ["N", 0.1069, 0.349, 0.7766], ["Si", 0.5766, 0.3291, 0.0208], ["O", 0.9463, 0.4346, 0.3781], ["Si", 0.8195, 0.9323, 0.471], ["Si", 0.3914, 0.2606, 0.3157], ["N", 0.9023, 0.2795, 0.0255], ["O", 0.8041, 0.5069, 0.9404], ["Si", 0.4037, 0.1384, 0.1114], ["O", 0.255, 0.2893, 0.3765], ["Si", 0.9984, 0.0482, 0.338], ["O", 0.3516, 0.059, 0.002], ["Si", 0.4606, 0.6991, 0.6262], ["O", 0.504, 0.9227, 0.3483], ["Si", 0.3958, 0.4721, 0.5884], ["Si", 0.9982, 0.3679, 0.0911], ["N", 0.0871, 0.45, 0.0068], ["O", 0.3838, 0.6225, 0.9338], ["N", 0.3018, 0.9878, 0.4576], ["N", 0.628, 0.8905, 0.1311], ["N", 0.5826, 0.6366, 0.6571], ["Si", 0.5779, 0.5001, 0.6752], ["Si", 0.2148, 0.2946, 0.51], ["O", 0.292, 0.3831, 0.904], ["N", 0.3201, 0.2262, 0.1899], ["O", 0.0797, 0.1585, 0.3441], ["N", 0.0065, 0.8577, 0.009], ["Si", 0.4965, 0.5741, 0.9945], ["Si", 0.7893, 0.3384, 0.6741], ["N", 0.5068, 0.4306, 0.9465], ["N", 0.8916, 0.4105, 0.6027], ["N", 0.4468, 0.4506, 0.7222], ["Si", 0.9574, 0.5342, 0.2802], ["Si", 0.9079, 0.6045, 0.8922], ["O", 0.5917, 0.6659, 0.959], ["Al", 0.8044, 0.353, 0.9297], ["Si", 0.9579, 0.3584, 0.4898], ["Si", 0.9006, 0.8438, 0.9079], ["N", 0.8841, 0.9964, 0.5875], ["O", 0.0033, 0.0198, 0.1977], ["O", 0.0918, 0.3492, 0.5158], ["N", 0.4834, 0.3745, 0.312], ["Si", 0.126, 0.2097, 0.744], ["N", 0.6485, 0.3981, 0.1225], ["N", 0.1844, 0.9001, 0.1057], ["Al", 0.3591, 0.1103, 0.8503], ["Si", 0.4157, 0.3732, 0.8438], ["O", 0.4324, 0.2383, 0.8268], ["Si", 0.332, 0.6956, 0.4467], ["Si", 0.4481, 0.6846, 0.228], ["O", 0.8522, 0.8586, 0.206], ["N", 0.181, 0.6763, 0.0335], ["O", 0.9073, 0.2254, 0.4827], ["Si", 0.1812, 0.9008, 0.4775], ["N", 0.0121, 0.1399, 0.6929], ["N", 0.2276, 0.8044, 0.8715], ["N", 0.5273, 0.1988, 0.0644], ["O", 0.0755, 0.3035, 0.1784], ["N", 0.7559, 0.088, 0.0582], ["O", 0.532, 0.4401, 0.5298], ["O", 0.7822, 0.8584, 0.9851], ["N", 0.4485, 0.1604, 0.3951], ["Si", 0.5774, 0.8187, 0.4205], ["Al", 0.8266, 0.5695, 0.0824], ["Al", 0.663, 0.766, 0.04], ["N", 0.8528, 0.0414, 0.3714], ["Si", 0.9117, 0.7804, 0.3019], ["N", 0.4859, 0.5677, 0.1447], ["O", 0.3867, 0.7771, 0.7076], ["O", 0.5718, 0.045, 0.8949], ["O", 0.0461, 0.7971, 0.2477], ["N", 0.3624, 0.6056, 0.557], ["N", 0.8666, 0.6438, 0.3071], ["O", 0.8595, 0.3411, 0.7958], ["Al", 0.9784, 0.4189, 0.7318], ["Al", 0.7896, 0.1847, 0.3822], ["N", 0.4181, 0.8049, 0.1508], ["O", 0.6762, 0.4096, 0.7005], ["Al", 0.1728, 0.2314, 0.2543], ["Si", 0.594, 0.3877, 0.411], ["Si", 0.405, 0.0319, 0.3635], ["Si", 0.1669, 0.4336, 0.8813], ["Si", 0.8314, 0.1925, 0.1134], ["Si", 0.5543, 0.4608, 0.2151], ["O", 0.4573, 0.7774, 0.4989], ["O", 0.6834, 0.2862, 0.4336]]}, "structure_after_r2scan": {"lattice_angstrom": [[11.644, 0.009, 0.124], [0.009, 11.882, 0.154], [0.124, 0.154, 11.774]], "sites_fractional": [["O", 0.6834, 0.269, 0.9393], ["N", 0.3313, 0.6502, 0.314], ["Si", 0.641, 0.124, 0.9834], ["N", 0.955, 0.633, 0.0193], ["Si", 0.0804, 0.5854, 0.0763], ["O", 0.3028, 0.3851, 0.5507], ["O", 0.9522, 0.9218, 0.8076], ["Al", 0.2758, 0.0488, 0.5999], ["Al", 0.7715, 0.9411, 0.1121], ["O", 0.9772, 0.5511, 0.7859], ["O", 0.7744, 0.2049, 0.6558], ["O", 0.0747, 0.9558, 0.4085], ["Si", 0.148, 0.815, 0.9937], ["Al", 0.1737, 0.6957, 0.2919], ["N", 0.8115, 0.24, 0.2435], ["Al", 0.7637, 0.3831, 0.2273], ["N", 0.6649, 0.4828, 0.317], ["Si", 0.5106, 0.9005, 0.201], ["N", 0.2018, 0.7654, 0.4392], ["Al", 0.2778, 0.8735, 0.7392], ["N", 0.5708, 0.7138, 0.3164], ["O", 0.8643, 0.7264, 0.8426], ["N", 0.894, 0.4598, 0.1685], ["Si", 0.0376, 0.8986, 0.1448], ["O", 0.3451, 0.0147, 0.733], ["N", 0.4122, 0.0175, 0.2006], ["Al", 0.0096, 0.9755, 0.682], ["O", 0.2218, 0.1908, 0.603], ["N", 0.685, 0.8766, 0.4754], ["N", 0.1627, 0.9302, 0.6269], ["O", 0.9003, 0.8281, 0.4295], ["Al", 0.7052, 0.6365, 0.2879], ["Si", 0.8907, 0.1373, 0.6107], ["O", 0.201, 0.1477, 0.8325], ["N", 0.0847, 0.5775, 0.227], ["O", 0.1984, 0.5649, 0.8321], ["Al", 0.327, 0.9264, 0.1019], ["Si", 0.2576, 0.6628, 0.9065], ["O", 0.7226, 0.6563, 0.1351], ["N", 0.1075, 0.3531, 0.7745], ["Si", 0.5785, 0.3278, 0.0214], ["O", 0.941, 0.4338, 0.3768], ["Si", 0.817, 0.9337, 0.4729], ["Si", 0.3938, 0.2567, 0.3128], ["N", 0.9072, 0.2821, 0.0289], ["O", 0.8054, 0.5073, 0.9382], ["Si", 0.4046, 0.1367, 0.1089], ["O", 0.2578, 0.2834, 0.3763], ["Si", 0.9982, 0.0481, 0.3374], ["O", 0.3513, 0.0603, 0.001], ["Si", 0.4583, 0.6979, 0.6274], ["O", 0.505, 0.9203, 0.3458], ["Si", 0.3921, 0.4724, 0.5898], ["Si", 0.9996, 0.3706, 0.0941], ["N", 0.0871, 0.4527, 0.0067], ["O", 0.3864, 0.6217, 0.9287], ["N", 0.3024, 0.9881, 0.4564], ["N", 0.6319, 0.8862, 0.1342], ["N", 0.5808, 0.6345, 0.6573], ["Si", 0.5763, 0.4991, 0.6758], ["Si", 0.2156, 0.2946, 0.5088], ["O", 0.2894, 0.3824, 0.907], ["N", 0.3219, 0.2245, 0.1882], ["O", 0.0782, 0.158, 0.3449], ["N", 0.0064, 0.8561, 0.0086], ["Si", 0.4975, 0.5733, 0.9934], ["Si", 0.7887, 0.3376, 0.6786], ["N", 0.5067, 0.4298, 0.9473], ["N", 0.8899, 0.4088, 0.601], ["N", 0.4435, 0.4473, 0.7222], ["Si", 0.9542, 0.5351, 0.2797], ["Si", 0.9097, 0.6061, 0.8872], ["O", 0.5949, 0.6658, 0.9595], ["Al", 0.8102, 0.3548, 0.932], ["Si", 0.955, 0.3562, 0.4882], ["Si", 0.9024, 0.8419, 0.9071], ["N", 0.8812, 0.9985, 0.5883], ["O", 0.0088, 0.0226, 0.1973], ["O", 0.0905, 0.3472, 0.5115], ["N", 0.4806, 0.374, 0.3137], ["Si", 0.1191, 0.2129, 0.7479], ["N", 0.6472, 0.3967, 0.1222], ["N", 0.1814, 0.898, 0.1056], ["Al", 0.3494, 0.1136, 0.8498], ["Si", 0.4151, 0.3717, 0.8469], ["O", 0.4302, 0.2376, 0.832], ["Si", 0.3293, 0.695, 0.4492], ["Si", 0.4469, 0.6828, 0.2293], ["O", 0.8678, 0.8625, 0.2], ["N", 0.1844, 0.6757, 0.0339], ["O", 0.903, 0.225, 0.4837], ["Si", 0.1808, 0.9013, 0.4781], ["N", 0.0096, 0.142, 0.6922], ["N", 0.2281, 0.8044, 0.8709], ["N", 0.5313, 0.1958, 0.0637], ["O", 0.0776, 0.3103, 0.1839], ["N", 0.7639, 0.0882, 0.0621], ["O", 0.5306, 0.4418, 0.5291], ["O", 0.7824, 0.8572, 0.9836], ["N", 0.4562, 0.1554, 0.3865], ["Si", 0.577, 0.8163, 0.4193], ["Al", 0.8261, 0.5689, 0.0776], ["Al", 0.6629, 0.7657, 0.04], ["N", 0.8507, 0.0419, 0.3713], ["Si", 0.9129, 0.7796, 0.3049], ["N", 0.4841, 0.5678, 0.1445], ["O", 0.3875, 0.7813, 0.7051], ["O", 0.5927, 0.0435, 0.8967], ["O", 0.0497, 0.7952, 0.253], ["N", 0.3579, 0.6065, 0.5626], ["N", 0.8648, 0.6454, 0.3105], ["O", 0.8622, 0.3422, 0.7965], ["Al", 0.9788, 0.4236, 0.7261], ["Al", 0.7869, 0.1841, 0.3837], ["N", 0.4171, 0.8043, 0.152], ["O", 0.6748, 0.4097, 0.704], ["Al", 0.1738, 0.2318, 0.2553], ["Si", 0.5911, 0.3865, 0.411], ["Si", 0.4069, 0.03, 0.3601], ["Si", 0.1659, 0.4362, 0.8801], ["Si", 0.8382, 0.1907, 0.1176], ["Si", 0.5525, 0.4601, 0.2143], ["O", 0.4559, 0.7739, 0.4975], ["O", 0.6804, 0.2854, 0.4355]]}, "run_times": ["r²SCAN and HSE06 on the channel in our DFT code, 2 runs (3 to 12 atoms): 8 to 30 s each on 16 vCPUs (AMD EPYC, Intel Xeon).", "melt, quench and vibrations of the glass with PET-MAD, 6 runs (124 atoms): 2,562 to 3,800 s each on 4 vCPUs (AMD EPYC).", "r²SCAN relaxation of the glass in our DFT code, 6 runs (124 atoms): 82 to 322 s each on 16 vCPUs (AMD EPYC, Intel Xeon).", "levels of the glass in our DFT code, once with HSE06 and twice with dielectric-dependent PBE0, 6 runs (124 atoms): 240 to 288 s each on 16 vCPUs (AMD EPYC).", "melt and quench of the film with PET-MAD, 16 runs (150 atoms): 2,241 to 3,450 s each on 4 vCPUs (AMD EPYC).", "relaxation of the sheet on the film with PET-MAD and D3, 16 runs (186 atoms): 435 to 943 s each on 4 vCPUs (AMD EPYC).", "r²SCAN+rVV10 relaxation of the stack in our DFT code, 16 runs (186 atoms): 49 to 140 s each on 16 vCPUs (AMD EPYC, Intel Xeon)."]}